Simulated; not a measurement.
{"formula": "CoNiRh", "space_group": "I4mm", "property": "relaxed structure and formation energy", "method": {"name": "r²SCAN", "program": "dft", "known_error": "On magnetic metals in our tests, it missed measured formation enthalpies by 0.08 eV per atom and volumes by 2% on average. Its competing phases and elements may have used any of our builds. Put on one zero, their energies agreed within 0.13 meV per atom in nine of ten, but about one magnetic run in fifty ended in another state."}, "notes": ["A learned potential took the relaxation's first steps, and DFT finished it. No distortion of lower symmetry was looked for, except any that an order of spins or orbitals brings, so the crystal may be unstable against one.", "The hull is built from a list of measured and predicted phases of these elements, in the same method. Most of those were relaxed by a learned potential and then loosely by DFT, which in a few left the potential's cell as it was.", "In our tests the cohesive energies of 22 transition metals missed by 0.4 eV per atom on average, and a compound carries its elements' errors in proportion.", "The states at the Fermi level are averaged over about 0.1 eV.", "The formation energy is relative to ferromagnetic fcc Co (lower in r²SCAN than its usual form), ferromagnetic fcc Ni and fcc Rh.", "Our list of phases has no other structure of this formula, so none was compared.", "r²SCAN puts the magnetic metals Cr, Fe and Co too low in energy beside many of their compounds, so one that has been made can seem unstable, most of all where that element is among its competing phases. In our tests, the formation energies of CoSb, Co₂P, Zr₂Co, HfCo₂, FeGe, FeSi and Cr₃Si lay about 0.1 to 0.2 eV per atom above measured ones, but those of Pt's alloys with Cr or Fe (CrPt₃, FePt, FePt₃ and Fe₃Pt) lay about as far below.", "The calculation leaves out spin–orbit coupling, which is strong on Rh, and can change or remove the moments, and with them the order and any gap.", "r²SCAN can give a metal moments that are too large, or that the real one lacks, and can choose the wrong order."], "values": {"formation_energy_eV_per_atom": 0.027, "energy_above_hull_meV_per_atom": 45, "cohesive_energy_eV_per_atom": 4.91, "band_gap_eV": 0.0, "states_at_fermi_level_per_eV_per_atom": 0.69, "unenhanced_sommerfeld_coefficient_mJ_per_K2_per_mol_of_atoms": 1.63, "density_g_per_cm3": 10.22, "volume_Å3_per_atom": 11.94, "magnetic_order": "ferromagnetic", "kind_of_order_is_decided_in_this_method": true, "net_moment_μB_per_formula_unit": 3.66, "dimensions_of_bonding": 3, "is_polar": true, "nearest_neighbours_Å": {"Co–Ni": 2.46, "Co–Rh": 2.57}, "neighbours": {"Co": "4 Ni at 2.46 Å, 4 Rh at 2.57 Å and 4 Co at 2.61 Å [cuboctahedron]", "Ni": "4 Co at 2.46 Å, 4 Ni at 2.61 Å and 4 Rh at 2.61 Å [cuboctahedron]", "Rh": "4 Co at 2.57 Å, 4 Rh at 2.61 Å and 4 Ni at 2.61 Å [cuboctahedron]"}, "lowest_mixture_of_other_formulas": [{"formula": "Co7Rh6", "space_group": "R-3m", "share_of_atoms": 0.596, "formation_energy_eV_per_atom": -0.029, "structure_is_from": "our own calculations"}, {"formula": "Ni4Rh", "space_group": "I4/m", "share_of_atoms": 0.292, "formation_energy_eV_per_atom": -0.002, "structure_is_from": "Alexandria"}, {"formula": "CoNi8", "space_group": "I4/mmm", "share_of_atoms": 0.113, "formation_energy_eV_per_atom": -0.007, "structure_is_from": "Alexandria"}], "energy_above_that_mixture_meV_per_atom": 45}, "structure": {"cell": {"a": 2.607, "c": 10.539}, "sites": [["Co", "2a", 0, 0, 0], ["Ni", "2a", 0, 0, 0.3451], ["Rh", "2a", 0, 0, 0.6697]], "relaxed_in": "r²SCAN", "before_relaxation": {"source": "a calculated one from the Alexandria database", "space_group": "I4mm", "cell": {"a": 2.616, "c": 10.753}, "sites": [["Co", "2a", 0, 0, 0], ["Ni", "2a", 0, 0, 0.3453], ["Rh", "2a", 0, 0, 0.6697]]}}, "run_times": {"relaxation_and_ground_state": ["The learned potential PET-OMat, first guess at the structure, which DFT may not use (3 atoms): 12 s on 4 vCPUs (AMD EPYC).", "r²SCAN single point, 18 runs: from 6 s (3 atoms, 1,125 k-points, spin-polarised, light settings) to 69 s (12 atoms, 400 k-points, spin-polarised, light settings) on 4 vCPUs (Intel Xeon), summing to 6.1 min.", "r²SCAN single point, 4 runs (spin-polarised): from 7 s (6 atoms, 800 k-points, light settings) to 1.7 min (12 atoms, 1,600 k-points) on 16 vCPUs, summing to 2.3 min.", "r²SCAN relaxation, 3 runs (spin-polarised, 6 steps): from 28 s (3 atoms, 1,125 k-points) to 40 s (6 atoms, 512 k-points) on 4 vCPUs (Intel Xeon), summing to 1.8 min.", "r²SCAN relaxation, 4 runs (spin-polarised): from 12 s (12 atoms, 256 k-points, 5 steps) to 28 s (3 atoms, 6,400 k-points, 6 steps) on 16 vCPUs, summing to 69 s.", "r²SCAN single point with band energies (3 atoms, 6,400 k-points, bands at 544 k-points, spin-polarised): 10 s on 16 vCPUs (AMD EPYC).", "Together these used 90 vCPU-minutes."]}}